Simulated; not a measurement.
{"formula": "BaMgAgSb2", "space_group": "I-4m2", "property": "orbital make-up of the electronic states", "method": {"name": "r²SCAN+rVV10, with Löwdin's projections of the states", "program": "our DFT code", "known_error": "In our tests on 61 crystals, our DFT code and VASP agreed within 0.05 eV on a centre and 1 point on a share nine times in ten, but another choice of orbitals often changes a share by 10 to 60% of itself, and typically moves a centre by 0.1 eV, or by 0.3 for an early metal's d and 0.7 for a metal's p."}, "notes": ["Our DFT code projects the states on free atoms' orbitals, made orthogonal by Löwdin's method, and our own script averages over energy, so counts and shares are approximate.", "A shell's centre is the mean energy of the middle 80% of its filled states, over all its element's atoms, and its marks are the means around their 10% and 90% points. Its count includes its share of the bonds, so a formally empty shell has one too.", "Energies are from the Fermi level, and states are counted down to −12 eV, or −17 for Ba 5p, Sb 5s and Sb 5p. A shell may have gaps between its marks, so its centre is a mean and needn't be a level. Weight in a distant band can pull a mark far out, and the centre too.", "Densities of states are of both spins, and are converged to about 5%, except beside narrow peaks and in dips. Those at the Fermi level are averaged over about 0.1 eV, so beside a steep edge they take in its tail.", "The rest of the states lies in shells that aren't named, such as most elements' outer s, or in no orbital, as between the atoms. Most metals' empty p shells aren't projected on, so their neighbours' counts and shares take in part of that weight.", "The empty d shell of Ba is projected on for the shares, and not for the counts.", "The d shell of Ba is wide enough to take in part of the neighbours' states, so its weight at the Fermi level can be too high.", "These states are calculated without spin–orbit coupling, which would split Ba 5p and Sb 5p."], "structure": {"cell": {"a": 4.61, "c": 13.35}, "sites": [["Ba", "2a", 0, 0, 0], ["Mg", "2c", 0, 0.5, 0.25], ["Ag", "2d", 0, 0.5, 0.75], ["Sb", "4e", 0, 0, 0.3762]], "relaxed_in": "r²SCAN+rVV10", "starting_structure": "a calculated one from the Alexandria database"}, "values": {"filled_shells": {"Ba 5p": {"electrons_per_atom": 6.0, "centre_eV": -13.89, "lower_mark_eV": -14.0, "upper_mark_eV": -13.6}, "Ag 4d": {"electrons_per_atom": 9.9, "centre_eV": -4.79, "lower_mark_eV": -5.1, "upper_mark_eV": -3.6}, "Sb 5s": {"electrons_per_atom": 1.8, "centre_eV": -9.24, "lower_mark_eV": -10.0, "upper_mark_eV": -5.2}, "Sb 5p": {"electrons_per_atom": 4.5, "centre_eV": -2.38, "lower_mark_eV": -4.8, "upper_mark_eV": -0.5}}, "states_at_the_fermi_level_per_eV_per_atom": 0.38, "mean_states_per_eV_per_atom_in_ranges_from_the_fermi_level": {"−1.5 to 0 eV": 0.42, "−0.3 to 0 eV": 0.48, "0 to 0.3 eV": 0.33, "0 to 1.5 eV": 0.18}, "shares_at_the_fermi_level_percent": {"Sb 5p": 71, "Ba 5d": 12, "Ag 4d": 5, "Sb 5s": 3, "the rest": 9}, "states_at_the_fermi_level_per_eV_per_atom_of_its_element": {"Ba 5d": 0.22, "Ag 4d": 0.1, "Sb 5s": 0.026, "Sb 5p": 0.66}}, "ground_state": {"method": "r²SCAN+rVV10", "program": "our DFT code", "energy_above_hull_meV_per_atom": 73, "magnetic_order": "none"}, "notes_on_the_results": {"notes": ["Within 1.5 eV of the Fermi level the density of states, per eV and atom and averaged over about 0.1 eV, is highest (0.64) at −0.35 eV. It stays above half of that from −0.78 to +0.18 eV. Within 1.5 eV of the Fermi level it is lowest (0.12) at +0.55 eV."]}, "run_times": {"this_property": ["Our DFT code, r²SCAN+rVV10 single point with density of states, 2 runs (5 atoms, 8×8×8 k-mesh, 15×15×15 k-mesh for the density of states): 22 to 23 s each on 16 vCPUs (AMD EPYC).", "Of these, the runs added for the analysis of the shells (methods run: r²SCAN+rVV10) used 6.1 vCPU-minutes.", "Of these, the runs added for the analysis of the Fermi level (methods run: r²SCAN+rVV10) used 5.9 vCPU-minutes.", "A calculation may also rest on runs that weren't added for it."]}}